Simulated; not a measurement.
{"material": "amorphous Sn₃₆Zr₂₆Mg₂₀Ga₁₈ oxide", "family": "amorphous oxide semiconductors", "design": {"base": "Sn", "second": "Zr", "second_percent": 26, "third": "Mg", "third_percent": 20, "fourth": "Ga", "fourth_percent": 18}, "nominal_atomic_percent": {"Ga": 6.64, "Mg": 7.38, "O": 63.1, "Sn": 13.28, "Zr": 9.59}, "method": "One cell of this glass, which learned potentials quenched from the melt and DFT then relaxed. One cell's values scatter about the glass's. Springs kept the hot anions from pairing. So fast a quench leaves more disorder than a real glass has, and the composition may really crystallise or unmix. VASP then calculated the cells in r²SCAN+rVV10 at one k-point, without spin. A cell counts as relaxed if no force is over 0.15 eV/Å. A learned potential proposes how the ions follow a strain or a field, and directions in which it slides are pinned. That can leave one cell's modulus a fifth too high. The moduli are Voigt's averages, an upper bound. Neighbours are counted within 1.32 times the cation's usual distance to its three nearest anions, and their means are over the cations. The mean bond length averages each kind of bond's median. The formation energy is from the elements' crystals and molecules, whose runs had their own cutoff and k-meshes, with no correction. The electrons' responses are plain r²SCAN's. The spectrum is of independent electrons on a finer mesh, with the empty bands raised by HSE06's shift. Tauc's line is fitted where α is 30,000 to 200,000 per cm, and no gap is given where it ends well below the cells' lowest transitions. The index is at 633 nm, from ε∞ in a finite field, with that spectrum's dispersion.", "check_against_measurements": {"summary": "Against measurements on dense films and bulk glasses of oxides and oxynitrides, this method's mean error, and its root-mean-square error in a change, were: density 1% low and 5% (45 cases); Young's modulus 18% low and 21% (29 cases); index 1% high and 3% (34 cases); dielectric constant κ 3% low and 37% (76 cases); Tauc gap 13% low and 23% (31 cases, and 1 with no value). Over amorphous materials of all sorts, they were 1% high and 2% for 50 bond lengths, and 1% high and 13% for 53 coordination numbers. No formation energy or thermal conductivity was compared.", "properties": {"density": {"bar": "met", "least_change_taken_as_resolved": "12%"}, "Young's modulus": {"bar": "missed, with an error in a change of 21% (23% among films), against a bar of 11% and 64% for predicting no change", "least_change_taken_as_resolved": "26%"}, "refractive index": {"bar": "missed, with an error in a change of 4.1% among films, against a bar of 3.5% and 19% for predicting no change", "least_change_taken_as_resolved": "7%"}, "dielectric constant κ": {"bar": "missed, with an error in a change of 37% (45% among films), against a bar of 15% and 90% for predicting no change", "least_change_taken_as_resolved": "57%"}, "mean bond length": {"bar": "missed, with an error in a change of 2.7% among films, against a bar of 2% and 22% for predicting no change", "least_change_taken_as_resolved": "4%"}, "mean coordination number": {"bar": "missed, with an error in a change of 13% (15% among films), against a bar of 10% and 69% for predicting no change", "least_change_taken_as_resolved": "17%"}}}, "atoms_in_the_cell": {"Ga": 6, "Mg": 8, "O": 61, "Sn": 13, "Zr": 9}, "density_g_per_cm3": 5.382, "youngs_modulus_gpa": 116.672, "mean_coordination": 5.528, "mean_bond_length_angstrom": 2.06, "formation_energy_ev_per_atom": -2.506, "static_dielectric_constant": 14.36, "refractive_index": 1.981, "bulk_modulus_gpa": 112.156, "shear_modulus_gpa": 43.973, "electronic_dielectric_constant": 3.795, "hse06_gap_between_levels_at_gamma_ev": 3.755, "failures": [], "structure_from_the_learned_potential": {"cubic_cell_side_angstrom": 10.677, "positions_angstrom": {"Ga": [[2.338, 1.111, 5.769], [3.421, 9.012, 4.899], [3.114, 5.911, 3.475], [10.017, 0.936, 5.064], [9.032, 2.859, 9.151], [0.404, 8.981, 6.265]], "Mg": [[0.668, 10.301, 3.062], [9.954, 2.653, 1.556], [8.156, 10.671, 7.958], [7.398, 6.368, 0.727], [3.511, 8.996, 7.749], [7.151, 2.015, 3.557], [9.945, 5.503, 10.297], [10.23, 8.294, 1.34]], "O": [[4.713, 9.339, 6.216], [2.16, 8.59, 6.25], [7.128, 3.666, 6.663], [9.362, 4.007, 7.638], [4.294, 4.594, 4.169], [2.468, 10.57, 4.336], [0.166, 1.503, 3.468], [5.268, 5.387, 6.618], [5.307, 5.086, 9.165], [9.513, 1.163, 8.769], [4.844, 10.012, 3.729], [6.456, 4.479, 0.848], [1.356, 5.395, 3.553], [9.913, 3.583, 10.543], [1.965, 9.309, 9.124], [9.756, 7.78, 3.476], [10.309, 9.819, 4.802], [6.412, 6.452, 2.556], [5.367, 1.652, 4.834], [7.215, 3.064, 9.29], [1.316, 2.649, 8.697], [5.364, 2.468, 2.248], [4.328, 2.951, 7.257], [6.701, 8.344, 4.485], [10.297, 9.606, 7.876], [8.221, 6.11, 9.507], [2.76, 2.437, 4.488], [9.82, 3.882, 3.116], [2.955, 0.563, 7.426], [3.777, 7.586, 3.727], [3.073, 0.933, 1.576], [0.62, 1.125, 6.423], [7.67, 6.808, 7.072], [10.371, 7.742, 10.033], [4.483, 2.141, 10.047], [0.519, 5.7, 8.744], [8.482, 1.872, 5.16], [6.701, 0.46, 0.161], [6.887, 3.87, 4.12], [8.819, 5.718, 4.833], [0.132, 3.64, 5.527], [7.323, 0.084, 3.528], [2.645, 7.402, 0.237], [1.621, 0.787, 10.335], [9.404, 6.297, 1.327], [10.074, 7.471, 6.585], [6.383, 0.686, 7.316], [3.894, 5.388, 1.824], [9.87, 10.236, 1.572], [4.592, 9.236, 1.163], [7.69, 9.131, 9.131], [2.915, 4.517, 9.815], [1.43, 9.074, 1.782], [4.592, 9.991, 9.165], [8.031, 9.539, 6.312], [3.361, 6.933, 8.446], [2.296, 4.809, 6.581], [1.415, 3.171, 1.644], [7.259, 8.772, 1.362], [8.039, 2.056, 1.671], [5.781, 7.252, 10.496]], "Sn": [[5.38, 3.598, 5.62], [1.09, 3.313, 3.687], [0.701, 4.129, 7.47], [5.662, 4.601, 2.662], [4.031, 1.148, 3.272], [8.746, 3.834, 5.485], [4.727, 1.196, 8.25], [8.009, 10.656, 1.682], [6.352, 2.508, 0.343], [3.751, 4.951, 7.869], [9.981, 5.856, 3.166], [1.521, 7.348, 9.254], [6.048, 9.231, 10.322]], "Zr": [[6.32, 10.276, 5.424], [4.146, 6.089, 10.617], [6.981, 5.161, 8.071], [2.698, 9.755, 0.517], [2.403, 2.641, 10.667], [5.655, 8.301, 2.763], [0.792, 0.509, 8.505], [8.966, 7.773, 8.391], [8.518, 7.821, 5.215]]}}, "structure_relaxed_by_dft": {"cubic_cell_side_angstrom": 10.684, "positions_angstrom": {"Ga": [[2.337, 1.117, 5.779], [3.424, 9.012, 4.9], [3.118, 5.906, 3.476], [10.007, 0.923, 5.067], [9.034, 2.862, 9.157], [0.408, 8.98, 6.273]], "Mg": [[0.667, 10.307, 3.065], [9.952, 2.672, 1.558], [8.157, 10.679, 7.97], [7.405, 6.351, 0.725], [3.525, 9.0, 7.753], [7.158, 2.026, 3.555], [9.958, 5.518, 10.303], [10.238, 8.296, 1.339]], "O": [[4.722, 9.353, 6.216], [2.171, 8.588, 6.263], [7.133, 3.665, 6.665], [9.364, 4.013, 7.644], [4.293, 4.588, 4.171], [2.474, 10.58, 4.341], [0.158, 1.502, 3.47], [5.28, 5.387, 6.616], [5.326, 5.128, 9.164], [9.516, 1.157, 8.788], [4.866, 10.027, 3.719], [6.466, 4.468, 0.854], [1.35, 5.397, 3.54], [9.917, 3.598, 10.55], [1.968, 9.323, 9.113], [9.761, 7.78, 3.486], [10.328, 9.814, 4.801], [6.434, 6.448, 2.56], [5.367, 1.65, 4.844], [7.209, 3.064, 9.294], [1.32, 2.651, 8.704], [5.37, 2.459, 2.251], [4.331, 2.949, 7.262], [6.707, 8.356, 4.481], [10.297, 9.601, 7.895], [8.225, 6.115, 9.516], [2.756, 2.439, 4.483], [9.819, 3.887, 3.122], [2.956, 0.563, 7.438], [3.781, 7.591, 3.716], [3.068, 0.938, 1.58], [0.611, 1.116, 6.432], [7.681, 6.814, 7.072], [10.375, 7.733, 10.042], [4.487, 2.137, 10.059], [0.52, 5.707, 8.743], [8.481, 1.882, 5.165], [6.719, 0.462, 0.16], [6.89, 3.873, 4.121], [8.821, 5.718, 4.834], [0.133, 3.64, 5.532], [7.36, 0.101, 3.554], [2.625, 7.413, 0.226], [1.623, 0.786, 10.336], [9.408, 6.3, 1.327], [10.084, 7.468, 6.592], [6.389, 0.687, 7.323], [3.902, 5.397, 1.819], [9.881, 10.235, 1.573], [4.591, 9.26, 1.164], [7.679, 9.135, 9.135], [2.937, 4.51, 9.825], [1.438, 9.085, 1.789], [4.591, 9.999, 9.178], [8.048, 9.549, 6.319], [3.37, 6.94, 8.457], [2.3, 4.821, 6.586], [1.412, 3.177, 1.644], [7.258, 8.794, 1.377], [8.047, 2.059, 1.678], [5.779, 7.263, 10.546]], "Sn": [[5.383, 3.598, 5.622], [1.085, 3.313, 3.689], [0.706, 4.13, 7.475], [5.667, 4.605, 2.666], [4.031, 1.148, 3.274], [8.751, 3.84, 5.49], [4.731, 1.197, 8.256], [8.022, 10.666, 1.697], [6.354, 2.501, 0.344], [3.764, 4.956, 7.87], [9.985, 5.858, 3.166], [1.517, 7.367, 9.235], [6.05, 9.246, 10.341]], "Zr": [[6.331, 10.294, 5.428], [4.135, 6.108, 10.613], [6.999, 5.16, 8.074], [2.7, 9.764, 0.511], [2.407, 2.644, 10.675], [5.66, 8.297, 2.759], [0.79, 0.506, 8.508], [8.97, 7.784, 8.398], [8.515, 7.815, 5.223]]}}, "run_times": ["melt and quench on the learned potential PET-MAD-S 1.6 (with VASP's single points, to correct its pressure), 6 runs (97 to 105 atoms): 2,832 to 5,718 s each on 16 vCPUs (AMD EPYC, Intel Xeon).", "r²SCAN+rVV10 relaxation in VASP, 6 runs (97 to 105 atoms): 476 to 1,902 s each on 16 vCPUs (AMD EPYC, Intel Xeon).", "r²SCAN response to a field in VASP, 4 runs (97 to 100 atoms): 1,462 to 1,931 s each on 16 vCPUs (AMD EPYC, Intel Xeon).", "r²SCAN+rVV10 force constants in VASP, 4 runs (97 to 100 atoms): 1,384 to 1,538 s each on 16 vCPUs (AMD EPYC, Intel Xeon).", "r²SCAN+rVV10 elastic constants in VASP, 6 runs (97 to 105 atoms): 1,782 to 2,848 s each on 16 vCPUs (AMD EPYC, Intel Xeon).", "HSE06 levels in VASP, 4 runs (97 to 100 atoms): 190 to 354 s each on 16 vCPUs (AMD EPYC, Intel Xeon).", "r²SCAN optical spectrum in VASP, 4 runs (97 to 100 atoms): 1,316 to 2,202 s each on 16 vCPUs (AMD EPYC, Intel Xeon)."]}